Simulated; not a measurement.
{"material": "amorphous Ga₀.₆Ta₀.₄O₁.₉ on monolayer MoSe₂", "family": "amorphous insulators on monolayer channels", "design": {"channel": "MoSe2", "host": "Ga", "guest": "Ta", "share": 0.4, "nitrogen": 0}, "what": "one cell of amorphous Ga₀.₆Ta₀.₄O₁.₉", "formula": "Ga23Ta15O72", "method": "Quenched from the melt with the learned potential PET-MAD, which also gave the vibrations, and relaxed with its cell in r²SCAN (our DFT code). The gap with vibrations is from one snapshot, so its difference from the gap at rest is noisy. A gap is at Γ. It passes over one filled level for every 20 anions, and up to as many empty ones that are spread over fewer than ten atoms. The optical permittivity is from r²SCAN in VASP.", "check_against_measurements": {"summary": "This method failed its check, against 20 barriers for holes by photoemission on MoS₂ and WS₂ of one or more layers. A change of insulator was 1.31 eV off (root mean square), where 0.5 was allowed and predicting no change gives 1.28. The values were 1.0 eV off, and the worst, one each of TiO₂ and ZnO, 2.5 eV. Three changes of channel on silica were 0.95 eV off, against 0.57. Six conduction edges by internal photoemission were from 0.4 eV too low to 1.4 eV too high. These figures are from before hydrogen was tethered to the anions in the melt. The channel's gap, which the barrier for electrons subtracts, is unchecked, as are the density, the permittivity and the bonds.", "properties": {}}, "caveats": ["By our own rule, a cell is partly crystallised if its cations' strongest Bragg peak is over half a perfect crystal's. Glassy ones have 0.15 to 0.4 of it, and some lie between.", "The hybrid's gaps of these glasses can miss those of real films by about 2 eV either way. Silica's is 9.9 eV against a measured 8.9 (Afanas'ev and Stesmans, 2000)."], "quench_ps": 14.7, "partly_crystallised": false, "density_g_cm3": 5.839, "optical_permittivity_zz": 3.602, "gap_ev": {"r2scan": 3.891, "hse06": 5.007, "dielectric_dependent_pbe0": 6.03, "dielectric_dependent_pbe0_with_vibrations": 5.817}, "cations": {"Ga": {"anions_around": 4.522, "median_bond_angstrom": 1.877}, "Ta": {"anions_around": 5.467, "median_bond_angstrom": 1.94}}, "largest_force_left_ev_angstrom": 0.034, "structure_from_learned_potential": {"lattice_angstrom": [[11.587, 0.0, 0.0], [0.0, 11.587, 0.0], [0.0, 0.0, 11.587]], "sites_fractional": [["O", 0.0396, 0.8486, 0.0405], ["Ga", 0.6432, 0.8177, 0.4589], ["O", 0.1537, 0.6493, 0.1548], ["O", 0.0362, 0.3384, 0.8672], ["Ga", 0.8363, 0.166, 0.2206], ["O", 0.4658, 0.5858, 0.4485], ["Ga", 0.7294, 0.1648, 0.9585], ["O", 0.5338, 0.3772, 0.3155], ["O", 0.7396, 0.0088, 0.9787], ["Ta", 0.2011, 0.8274, 0.1528], ["O", 0.8971, 0.7162, 0.7959], ["Ta", 0.3165, 0.8802, 0.6077], ["O", 0.5601, 0.3816, 0.5621], ["Ta", 0.2072, 0.3914, 0.8688], ["O", 0.2328, 0.6454, 0.3935], ["O", 0.5696, 0.7996, 0.0593], ["O", 0.6642, 0.9694, 0.5132], ["Ta", 0.8435, 0.6066, 0.4065], ["Ga", 0.5075, 0.8014, 0.2102], ["O", 0.2663, 0.4572, 0.5608], ["O", 0.4384, 0.2683, 0.1284], ["Ga", 0.0857, 0.7158, 0.9549], ["Ga", 0.6058, 0.0008, 0.6685], ["O", 0.123, 0.6898, 0.8036], ["Ta", 0.7712, 0.4205, 0.1483], ["O", 0.0819, 0.1966, 0.0635], ["O", 0.5881, 0.2208, 0.9292], ["O", 0.5614, 0.885, 0.3341], ["Ga", 0.0106, 0.3583, 0.34], ["Ga", 0.9827, 0.3721, 0.5712], ["O", 0.9754, 0.2281, 0.2638], ["O", 0.6088, 0.7283, 0.5829], ["O", 0.3273, 0.3217, 0.948], ["O", 0.4902, 0.3759, 0.8122], ["O", 0.4792, 0.1296, 0.3153], ["Ta", 0.8191, 0.6364, 0.9222], ["O", 0.8135, 0.8118, 0.9937], ["Ta", 0.4932, 0.3391, 0.9928], ["O", 0.1543, 0.4796, 0.9948], ["Ga", 0.6626, 0.8652, 0.9412], ["O", 0.5561, 0.568, 0.7109], ["Ga", 0.6597, 0.3544, 0.4138], ["Ta", 0.914, 0.0935, 0.7273], ["O", 0.861, 0.2109, 0.8734], ["O", 0.2358, 0.7692, 0.9851], ["O", 0.9968, 0.026, 0.609], ["O", 0.756, 0.7395, 0.3858], ["Ta", 0.9128, 0.945, 0.0084], ["Ga", 0.4404, 0.5394, 0.8192], ["O", 0.1195, 0.8334, 0.2874], ["O", 0.0986, 0.3124, 0.4766], ["O", 0.2643, 0.8925, 0.7566], ["O", 0.7278, 0.0638, 0.2696], ["Ga", 0.4772, 0.5256, 0.3018], ["O", 0.9382, 0.2526, 0.6656], ["O", 0.6622, 0.1985, 0.4551], ["O", 0.9107, 0.427, 0.4434], ["O", 0.0085, 0.4782, 0.6848], ["O", 0.6975, 0.5076, 0.4533], ["O", 0.9602, 0.0066, 0.8645], ["O", 0.8685, 0.6292, 0.5752], ["O", 0.285, 0.516, 0.8022], ["O", 0.8173, 0.5327, 0.2561], ["Ga", 0.9664, 0.2734, 0.9982], ["O", 0.3376, 0.4551, 0.2642], ["O", 0.7386, 0.3397, 0.7242], ["Ga", 0.1124, 0.7519, 0.4217], ["Ta", 0.9914, 0.6443, 0.6798], ["Ga", 0.2128, 0.5528, 0.2673], ["O", 0.965, 0.6306, 0.0118], ["O", 0.1976, 0.8966, 0.4941], ["O", 0.3516, 0.8154, 0.2019], ["O", 0.4838, 0.5194, 0.9773], ["O", 0.7593, 0.3183, 0.2806], ["O", 0.5305, 0.6376, 0.2048], ["Ga", 0.5855, 0.5595, 0.5551], ["Ta", 0.243, 0.2921, 0.5613], ["Ga", 0.8898, 0.3596, 0.7892], ["Ta", 0.5874, 0.3058, 0.7008], ["O", 0.6051, 0.8881, 0.788], ["O", 0.9285, 0.0407, 0.1374], ["O", 0.2392, 0.2158, 0.2568], ["O", 0.5571, 0.1504, 0.6868], ["O", 0.0844, 0.7206, 0.5776], ["O", 0.6614, 0.6948, 0.8815], ["O", 0.9243, 0.4128, 0.0791], ["O", 0.9887, 0.6591, 0.3731], ["O", 0.3661, 0.2793, 0.4526], ["Ga", 0.5788, 0.6324, 0.0433], ["Ga", 0.5694, 0.7321, 0.7434], ["Ga", 0.2768, 0.7509, 0.8316], ["Ta", 0.6158, 0.066, 0.3808], ["O", 0.7686, 0.0483, 0.7072], ["O", 0.7312, 0.5764, 0.0574], ["O", 0.8044, 0.2403, 0.0806], ["O", 0.4589, 0.9494, 0.5997], ["O", 0.8356, 0.4939, 0.858], ["O", 0.4278, 0.7064, 0.8272], ["Ga", 0.1132, 0.0354, 0.4988], ["Ga", 0.0484, 0.5213, 0.1014], ["O", 0.2238, 0.1265, 0.5606], ["O", 0.6232, 0.3901, 0.0867], ["Ga", 0.3197, 0.5926, 0.515], ["O", 0.3414, 0.7233, 0.6023], ["Ta", 0.3932, 0.2708, 0.2895], ["Ta", 0.116, 0.1204, 0.2059], ["O", 0.1934, 0.9939, 0.1387], ["O", 0.2242, 0.2987, 0.7222], ["O", 0.0762, 0.0572, 0.3506], ["O", 0.0879, 0.4553, 0.2464]]}, "structure_after_r2scan": {"lattice_angstrom": [[11.67, -0.205, -0.06], [-0.205, 11.382, -0.067], [-0.06, -0.067, 11.716]], "sites_fractional": [["O", 0.0401, 0.8568, 0.0378], ["Ga", 0.6421, 0.8158, 0.4592], ["O", 0.1656, 0.649, 0.15], ["O", 0.0313, 0.3324, 0.8671], ["Ga", 0.8297, 0.165, 0.2216], ["O", 0.468, 0.5892, 0.4484], ["Ga", 0.7231, 0.1615, 0.9577], ["O", 0.5329, 0.3758, 0.3167], ["O", 0.7398, 0.0046, 0.9763], ["Ta", 0.2081, 0.8314, 0.1482], ["O", 0.9103, 0.7167, 0.7999], ["Ta", 0.3175, 0.895, 0.6076], ["O", 0.5527, 0.3801, 0.5575], ["Ta", 0.2059, 0.3789, 0.8753], ["O", 0.2379, 0.6445, 0.3919], ["O", 0.5755, 0.7922, 0.0558], ["O", 0.6622, 0.9705, 0.5116], ["Ta", 0.8438, 0.6119, 0.4082], ["Ga", 0.5121, 0.8021, 0.2038], ["O", 0.274, 0.4617, 0.569], ["O", 0.4301, 0.2682, 0.1318], ["Ga", 0.0805, 0.7335, 0.9401], ["Ga", 0.6093, 0.0019, 0.6666], ["O", 0.1293, 0.6933, 0.7974], ["Ta", 0.772, 0.4216, 0.1481], ["O", 0.0681, 0.1936, 0.0668], ["O", 0.5778, 0.2044, 0.9462], ["O", 0.5597, 0.8806, 0.3348], ["Ga", 0.0104, 0.3634, 0.3406], ["Ga", 0.975, 0.3679, 0.5692], ["O", 0.9697, 0.2273, 0.2704], ["O", 0.6132, 0.7266, 0.5842], ["O", 0.3282, 0.3036, 0.9405], ["O", 0.5, 0.3707, 0.818], ["O", 0.4705, 0.1274, 0.319], ["Ta", 0.8226, 0.638, 0.9211], ["O", 0.8163, 0.8098, 0.9958], ["Ta", 0.4899, 0.3294, 0.9962], ["O", 0.1584, 0.456, 0.0077], ["Ga", 0.6633, 0.8599, 0.9351], ["O", 0.5486, 0.5619, 0.7081], ["Ga", 0.661, 0.3535, 0.4094], ["Ta", 0.9144, 0.0902, 0.7296], ["O", 0.847, 0.2137, 0.8685], ["O", 0.2332, 0.7788, 0.9793], ["O", 0.9995, 0.0238, 0.6147], ["O", 0.7553, 0.7421, 0.3879], ["Ta", 0.9113, 0.9483, 0.012], ["Ga", 0.4404, 0.5327, 0.8236], ["O", 0.1386, 0.8308, 0.2861], ["O", 0.0951, 0.3137, 0.4797], ["O", 0.2782, 0.8973, 0.7581], ["O", 0.7138, 0.0656, 0.2673], ["Ga", 0.4781, 0.5249, 0.305], ["O", 0.9312, 0.2483, 0.663], ["O", 0.6603, 0.1991, 0.4557], ["O", 0.9132, 0.4326, 0.4429], ["O", 0.9977, 0.4746, 0.6869], ["O", 0.6997, 0.5076, 0.4568], ["O", 0.9598, 0.014, 0.8706], ["O", 0.8728, 0.6389, 0.5749], ["O", 0.2841, 0.5084, 0.8149], ["O", 0.813, 0.5369, 0.258], ["Ga", 0.9593, 0.2756, 0.9987], ["O", 0.3382, 0.4536, 0.2648], ["O", 0.7436, 0.3584, 0.7081], ["Ga", 0.1207, 0.7517, 0.4212], ["Ta", 0.9969, 0.6425, 0.6778], ["Ga", 0.2184, 0.5529, 0.2637], ["O", 0.9748, 0.6312, 0.0045], ["O", 0.1888, 0.8941, 0.501], ["O", 0.3606, 0.8266, 0.1873], ["O", 0.4833, 0.515, 0.9807], ["O", 0.7577, 0.3176, 0.2784], ["O", 0.5322, 0.6367, 0.207], ["Ga", 0.5843, 0.556, 0.5542], ["Ta", 0.238, 0.2952, 0.5631], ["Ga", 0.8884, 0.3603, 0.7864], ["Ta", 0.5924, 0.316, 0.6966], ["O", 0.5979, 0.8894, 0.7856], ["O", 0.9194, 0.0358, 0.1479], ["O", 0.2304, 0.2209, 0.2576], ["O", 0.576, 0.1558, 0.6958], ["O", 0.1, 0.6954, 0.573], ["O", 0.6713, 0.6966, 0.8694], ["O", 0.9237, 0.4168, 0.0815], ["O", 0.9864, 0.6724, 0.3734], ["O", 0.3567, 0.2827, 0.451], ["Ga", 0.5826, 0.6234, 0.0522], ["Ga", 0.5689, 0.7291, 0.7404], ["Ga", 0.2837, 0.7535, 0.8319], ["Ta", 0.6073, 0.064, 0.3806], ["O", 0.7725, 0.0335, 0.7048], ["O", 0.7352, 0.5794, 0.0563], ["O", 0.8033, 0.2376, 0.0798], ["O", 0.4587, 0.9699, 0.5927], ["O", 0.8348, 0.49, 0.8641], ["O", 0.4292, 0.7019, 0.8255], ["Ga", 0.1085, 0.0348, 0.4996], ["Ga", 0.0544, 0.5256, 0.0974], ["O", 0.2273, 0.1232, 0.5607], ["O", 0.6235, 0.3889, 0.0873], ["Ga", 0.3233, 0.5999, 0.5152], ["O", 0.3508, 0.7386, 0.5951], ["Ta", 0.3879, 0.2693, 0.2921], ["Ta", 0.107, 0.1207, 0.2085], ["O", 0.1899, 0.0, 0.1402], ["O", 0.2103, 0.2968, 0.7211], ["O", 0.0726, 0.053, 0.3522], ["O", 0.0856, 0.4619, 0.2473]]}, "run_times": ["r²SCAN and HSE06 on the channel in our DFT code, 2 runs (3 to 12 atoms): 10 to 58 s each on 16 vCPUs (AMD EPYC).", "melt, quench and vibrations of the glass with PET-MAD, 6 runs (110 atoms): 1,133 to 1,298 s each on 4 vCPUs (Intel Xeon).", "r²SCAN relaxation of the glass in our DFT code, 6 runs (110 atoms): 248 to 396 s each on 16 vCPUs (AMD EPYC, Intel Xeon).", "levels of the glass in our DFT code, once with HSE06 and twice with dielectric-dependent PBE0, 6 runs (110 atoms): 344 to 570 s each on 16 vCPUs (AMD EPYC).", "melt and quench of the film with PET-MAD, 16 runs (140 atoms): 1,173 to 3,253 s each on 4 vCPUs (AMD EPYC, Intel Xeon).", "relaxation of the sheet on the film with PET-MAD and D3, 16 runs (176 atoms): 311 to 1,115 s each on 4 vCPUs (AMD EPYC, Intel Xeon).", "r²SCAN+rVV10 relaxation of the stack in our DFT code, 16 runs (176 atoms): 82 to 268 s each on 16 vCPUs (AMD EPYC, Intel Xeon)."]}